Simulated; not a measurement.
{"formula": "MgTl2Pb", "space_group": "P4/nmm", "property": "relaxed structure and formation energy", "method": {"name": "r²SCAN", "program": "dft", "known_error": "On alloys and other crystals with few anions or none in our tests, it missed measured formation enthalpies by 0.05 eV per atom and volumes by 1.5% on average. Its competing phases and elements may have used any of our builds. Put on one zero, their energies agreed within 0.13 meV per atom in nine of ten, but about one magnetic run in fifty ended in another state."}, "notes": ["A learned potential took the relaxation's first steps, and DFT finished it. No distortion of lower symmetry was looked for, except any that an order of spins or orbitals brings, so the crystal may be unstable against one.", "The values with spin–orbit coupling rest on a further run, with no atom moved. All the others leave it out.", "The hull is built from a list of measured and predicted phases of these elements, in the same method. Most of those were relaxed by a learned potential and then loosely by DFT, which in a few left the potential's cell as it was.", "Without spin–orbit coupling, which lowers free atoms of Tl, Pb, Bi and Po, the cohesive energy is too high.", "The states at the Fermi level are averaged over about 0.1 eV.", "A label such as Tl1 counts that element's sites, in the structure's order.", "The formation energy is relative to hcp Mg, hcp Tl and fcc Pb."], "values": {"formation_energy_eV_per_atom": -0.042, "energy_above_hull_meV_per_atom": 28, "cohesive_energy_eV_per_atom": 2.22, "band_gap_eV": 0.0, "states_at_fermi_level_per_eV_per_atom": 0.27, "unenhanced_sommerfeld_coefficient_mJ_per_K2_per_mol_of_atoms": 0.63, "density_g_per_cm3": 9.43, "volume_Å3_per_atom": 28.17, "magnetic_order": "none", "formation_energy_with_spin_orbit_eV_per_atom": -0.045, "band_gap_with_spin_orbit_eV": 0.0, "states_at_fermi_level_with_spin_orbit_per_eV_per_atom": 0.31, "dimensions_of_bonding": 3, "is_polar": false, "nearest_neighbours_Å": {"Mg–Pb": 3.14, "Mg–Tl": 3.2, "Tl–Tl": 3.47}, "neighbours": {"Mg": "4 Pb at 3.14 Å, 4 Tl at 3.20 Å and 4 Mg at 3.67 Å", "Tl1": "8 Tl (4 at 3.47 and 4 at 3.67 Å) and 4 Pb at 3.54 Å", "Tl2": "4 Mg at 3.20 Å, 4 Tl at 3.47 Å and 5 Pb (1 at 3.64 and 4 at 3.67 Å)", "Pb": "4 Mg at 3.14 Å and 9 Tl (4 at 3.54, 1 at 3.64 and 4 at 3.67 Å)"}, "lowest_mixture_of_other_formulas": [{"formula": "Tl", "share_of_atoms": 0.4}, {"formula": "Mg2Pb", "space_group": "Fm-3m", "share_of_atoms": 0.375, "formation_energy_eV_per_atom": -0.173, "structure_is_from": "the Materials Project"}, {"formula": "Tl4Pb5", "space_group": "I4/mmm", "share_of_atoms": 0.225, "formation_energy_eV_per_atom": -0.023, "structure_is_from": "Alexandria"}], "energy_above_that_mixture_meV_per_atom": 28}, "structure": {"origin_choice": 2, "cell": {"a": 5.193, "c": 8.357}, "sites": [["Mg", "2a", 0.75, 0.25, 0], ["Tl", "2b", 0.75, 0.25, 0.5], ["Tl", "2c", 0.25, 0.25, 0.2239], ["Pb", "2c", 0.25, 0.25, 0.7878]], "relaxed_in": "r²SCAN", "before_relaxation": {"source": "a calculated one from the Alexandria database", "space_group": "P4/nmm", "origin_choice": 2, "cell": {"a": 4.994, "c": 9.096}, "sites": [["Mg", "2a", 0.75, 0.25, 0], ["Tl", "2b", 0.75, 0.25, 0.5], ["Tl", "2c", 0.25, 0.25, 0.2244], ["Pb", "2c", 0.25, 0.25, 0.7799]]}}, "notes_on_the_results": {"notes": ["Another structure of this formula, one from Alexandria in space group P4mm, lies 9 meV per atom above the crystal.", "No moments survive from a start with parallel spins.", "Its electrons could fill whole bands, but these overlap the next by at least 1.49 eV."]}, "run_times": {"relaxation_and_ground_state": ["The learned potential PET-MAD, first guess at the structure, which DFT may not use (8 atoms): 18 s on 4 vCPUs (Intel Xeon).", "r²SCAN single point, 3 runs (8 atoms): from 7 s (150 k-points, light settings) to 11 s (150 k-points, spin-polarised, light settings) on 4 vCPUs (Intel Xeon), summing to 28 s.", "r²SCAN relaxation (8 atoms, 192 k-points, 11 steps): 41 s on 4 vCPUs (Intel Xeon).", "r²SCAN relaxation (8 atoms, 384 k-points, 12 steps): 20 s on 16 vCPUs (Intel Xeon).", "r²SCAN single point with band energies (8 atoms, 192 k-points, bands at 123 k-points): 7 s on 16 vCPUs (Intel Xeon).", "r²SCAN single point with density of states (8 atoms, 108 k-points, 864-point k-mesh for the density of states): 15 s on 4 vCPUs (Intel Xeon).", "r²SCAN+SOC single point with density of states (8 atoms, 108 k-points, 864-point k-mesh for the density of states): 18 s on 16 vCPUs (Intel Xeon).", "Together these used 19 vCPU-minutes."]}}